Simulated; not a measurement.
{"property": "hyperfine couplings of a paramagnetic defect, as ESR and ENDOR would see them", "host": "cubic BN", "formula": "BN", "defect": "a vacancy of N next to an interstitial H", "symbol": "v_N–H_i", "charge": 1, "spin_S": "1/2", "method": "Every coupling is calculated by DFT, and not measured, in the plane-wave PAW program VASP 6.6.1 (a patched build), with the tensors as in Szász, Hornos, Marsman and Gali (Phys. Rev. B 88, 075202). Each is under its method's name: the screened hybrid HSE06; DD-PBE0, an unscreened hybrid with a share of 1/ε∞ = 0.224 of exact exchange (with ε∞ from r²SCAN in our DFT code); the meta-GGA r²SCAN; or the GGA PBEsol. With less exact exchange a trapped carrier tends to spread further. The cell has 216 sites, on r²SCAN's lattice from our DFT code, with the Γ point alone, a cutoff of 400 eV and the PAW files B, H and N. The starting structure and the spin came from an earlier search over sites, shapes and spins, in r²SCAN and HSE06 in our DFT code. HSE06 relaxed it at that spin, aiming at forces under 0.05 eV/Å. Each method was then made self-consistent at that one structure and spin, from HSE06's orbitals. The contact term includes VASP's perturbative term for the core's polarisation at B and N, which VASP finds with a GGA's potential in every method. The calculation is scalar-relativistic, with no spin–orbit coupling, and so has no g shift and no orbital term. It has no vibrations either. Nuclear spins, moments and abundances are from EasySpin's table, after Stone (IAEA INDC(NDS)-0658 and 0650).", "lab_check": "For nuclei other than transition-metal guests' own, the method passed its check against 73 measured couplings of 45 centres: HSE06's median error in a coupling's size was 7%, with 65 within 30%. DD-PBE0's was 7%, r²SCAN's 10% and PBEsol's 19%. HSE06's median error in 16 measured quadrupole couplings' sizes was 8%, and 58 of 71 centres had the point group of their source's model. Signs weren't checked, and many of the measured values were read from abstracts or from others' tables. Another 8 measured centres have no finished calculation.", "known_error": "In tests in HSE06 on a few centres, the largest coupling of the atom with the most spin changed by up to 7% in a cell twice as large (5 centres, in SiC, AlN, Si₃N₄ and HfO₂), by up to 3% with a higher cutoff and finer grids (9 centres), and by under 1% when relaxed further (10). In the first two of those tests, weaker couplings changed by up to 11% and 6%. All of those were at the Γ point. For five more centres in smaller cells of InGaZnO₄, In₂O₃ and ZnO, three of them at a mean-value point, the higher cutoff and finer grids changed none by over 4%. In narrower gaps the spin reaches further, and the errors are larger: for Se⁺ in Si, in PBEsol, 512 sites on a mesh changed the nearest Si's coupling by about 20%, and a weaker one by over a factor of two. Each PAW file was tested on a few small radicals or free ions, against all-electron X2C in PySCF in the same functional, with the coupling's operator by our own code. Each isotope below has VASP's error in a for the worst test with s-like spin, and for the worst with pure p or d spin, whose a comes from polarisation alone, where there was such a test. Those errors are percentages of the all-electron HSE06 value, and a positive one lies on the side away from zero. With p or d spin, much of r²SCAN's and PBEsol's difference from HSE06 in a is this error in the core's treatment, so b and the atoms' spins compare the functionals more fairly. The field gradients weren't tested in that way. Quadrupole couplings of B, Zn, Ga, Ge and In may be somewhat off. Searching 61 defects again, with three times the random moves, found a lower state at 7 of their 183 stable charges (4%).", "definitions": "Couplings are for H = S·A·I, with the state's whole spin S, and include the sign of the isotope's magnetic moment. The isotropic part a is the contact term. The axial part b is half of the dipolar principal value of largest size, so an axial tensor has a + 2b along its axis and a − b across it. At g = 2, 28.0 MHz splits a line by 1 mT. Vzz is the electric field gradient's principal value of largest size, and η is |Vxx − Vyy|/|Vzz|. In the methods other than HSE06, b and Vzz are from the principal values whose axes lie nearest to HSE06's. An atom's spin is the net spin, in electrons, of all the space that is nearer to it than to any other atom, so a vacancy's is shared among its neighbours. The parts by angular momentum are those within its PAW sphere, which misses much of a diffuse orbital and can take in some of a neighbour's. Places are in Å from the defect's middle. They and the axes are in the Cartesian frame of the primitive cell below. A small v is a vacancy.", "structure_in_HSE06": {"in_words": "One H lies between the sites, with 1 B at 1.22 Å. A 4-fold site of N is empty, 0.49 Å from the H.", "atoms_as_element_x_y_z_spin": ["H 0.14 0.14 -0.14 0.17", "B 0.85 0.85 -0.85 0.13", "B -1.16 -1.17 -0.84 0.16", "B 0.84 -1.17 1.16 0.16", "B -1.16 0.84 1.16 0.16"]}, "spin_on_all_atoms_by_element": {"HSE06": {"B": 0.71, "H": 0.17, "N": 0.13}, "DD-PBE0": {"B": 0.71, "H": 0.17, "N": 0.13}, "r²SCAN": {"B": 0.73, "H": 0.16, "N": 0.11}, "PBEsol": {"B": 0.69, "H": 0.16, "N": 0.15}}, "isotopes": {"¹H": {"I": "1/2", "γ/2π_MHz/T": 42.577, "natural_abundance_percent": 99.9885, "tests_on_radicals": {"with s-like spin": {"all_electron_a_in_HSE06_MHz": 1440, "VASP's_error_percent": {"HSE06": 0, "r²SCAN": 1, "PBEsol": 0}}}}, "¹¹B": {"I": "3/2", "γ/2π_MHz/T": 13.663, "Q_barn": 0.04059, "natural_abundance_percent": 80.1, "tests_on_radicals": {"with s-like spin": {"all_electron_a_in_HSE06_MHz": 375, "VASP's_error_percent": {"HSE06": 1, "r²SCAN": 2, "PBEsol": 4}}, "with pure p spin": {"all_electron_a_in_HSE06_MHz": -22.0, "VASP's_error_percent": {"HSE06": 99, "r²SCAN": -81, "PBEsol": 5}}, "VASP's_error_in_b_in_HSE06_percent": 2}}, "¹⁴N": {"I": "1", "γ/2π_MHz/T": 3.078, "Q_barn": 0.02044, "natural_abundance_percent": 99.632, "tests_on_radicals": {"with s-like spin": {"all_electron_a_in_HSE06_MHz": 127, "VASP's_error_percent": {"HSE06": 2, "r²SCAN": 13, "PBEsol": 5}}, "with pure p spin": {"all_electron_a_in_HSE06_MHz": 26.2, "VASP's_error_percent": {"HSE06": 6, "r²SCAN": 67, "PBEsol": 22}}, "VASP's_error_in_b_in_HSE06_percent": 3}}}, "about_the_shells": "No symmetry was imposed on the runs. The approximate point group has those of the crystal's operations that keep the nearby atoms within 0.07 Å (0.2 Å in a flexible network, if its bonds match), and the main spins and their couplings within 15%, in HSE06 or on a mesh if one was run. Spins and tensors are averaged over it, since the supercell and its k-point often have less symmetry than the defect. Where they split like nuclei by more than that, the group found is too low. A shell is the nuclei of one element that lie about as far from the defect's middle and whose principal values match within about 5% of the largest, by symmetry or by chance. Its values are their mean, and its place, neighbours and axis are those of one of them. Only the defect's own atoms, those with the most spin and the most strongly coupled are given, and none that lies nearly as close to the defect's image in the next cell. The values are for one frozen structure, whose spin can be gathered on fewer atoms than ESR finds. A real centre that hops or tunnels between like distortions shows their average, and one on another of the host's sites may differ.", "approximate_point_group": "C3v", "shells": [{"nucleus": "¹H", "count": 1, "role": "the defect's own and the one with the most spin in HSE06", "place_Å": "0.14 0.14 -0.14", "neighbours": "1 B at 1.22 Å", "spin_on_each_atom": {"HSE06": 0.166, "DD-PBE0": 0.165, "r²SCAN": 0.161, "PBEsol": 0.164}, "spin_in_its_sphere_in_HSE06": {"s": 0.033, "p": 0.019}, "isotropic_a_MHz": {"HSE06": 130, "DD-PBE0": 130, "r²SCAN": 133, "PBEsol": 160}, "axial_b_MHz": {"HSE06": 28.5, "DD-PBE0": 28.3, "r²SCAN": 29.5, "PBEsol": 25.3}, "principal_values_in_HSE06_MHz": [187, 101, 101], "axis_of_b_in_HSE06": "0.58 0.58 -0.58"}, {"nucleus": "¹¹B", "count": 1, "place_Å": "0.85 0.85 -0.85", "from_the_nearest_atom_with_the_most_spin_Å": 1.22, "neighbours": "1 H at 1.22 Å and 3 N at 1.54 Å", "spin_on_each_atom": {"HSE06": 0.132, "DD-PBE0": 0.132, "r²SCAN": 0.138, "PBEsol": 0.125}, "spin_in_its_sphere_in_HSE06": {"s": 0.031, "p": 0.134}, "isotropic_a_MHz": {"HSE06": 140, "DD-PBE0": 139, "r²SCAN": 157, "PBEsol": 123}, "core's_part_of_a_in_HSE06_MHz": -21.7, "axial_b_MHz": {"HSE06": 19.1, "DD-PBE0": 19.1, "r²SCAN": 20.2, "PBEsol": 18.1}, "principal_values_in_HSE06_MHz": [179, 121, 121], "axis_of_b_in_HSE06": "0.58 0.58 -0.58", "quadrupole_coupling_eQVzz/h_MHz": {"HSE06": -0.66, "DD-PBE0": -0.66, "r²SCAN": -0.72, "PBEsol": -0.62}, "η_in_HSE06": 0.0}, {"nucleus": "¹¹B", "count": 3, "place_Å": "-1.16 -1.17 -0.84", "from_the_nearest_atom_with_the_most_spin_Å": 1.98, "neighbours": "3 N at 1.49 to 1.51 Å", "spin_on_each_atom": {"HSE06": 0.155, "DD-PBE0": 0.155, "r²SCAN": 0.159, "PBEsol": 0.146}, "spin_in_its_sphere_in_HSE06": {"s": 0.012, "p": 0.085}, "isotropic_a_MHz": {"HSE06": 43.9, "DD-PBE0": 43.9, "r²SCAN": 62.3, "PBEsol": 38.2}, "core's_part_of_a_in_HSE06_MHz": -15.7, "axial_b_MHz": {"HSE06": 12.1, "DD-PBE0": 12.1, "r²SCAN": 12.7, "PBEsol": 11.6}, "principal_values_in_HSE06_MHz": [68.0, 32.1, 31.5], "axis_of_b_in_HSE06": "0.56 0.56 0.62", "quadrupole_coupling_eQVzz/h_MHz": {"HSE06": 2.87, "DD-PBE0": 2.86, "r²SCAN": 2.76, "PBEsol": 2.59}, "η_in_HSE06": 0.08}, {"nucleus": "¹¹B", "count": 3, "place_Å": "-2.87 0.77 2.87", "from_the_nearest_atom_with_the_most_spin_Å": 4.3, "neighbours": "4 N at 1.55 to 1.59 Å", "spin_on_each_atom": {"HSE06": 0.008, "DD-PBE0": 0.008, "r²SCAN": 0.008, "PBEsol": 0.009}, "spin_in_its_sphere_in_HSE06": {"s": 0.001, "p": 0.004}, "isotropic_a_MHz": {"HSE06": 6.97, "DD-PBE0": 6.96, "r²SCAN": 7.74, "PBEsol": 6.5}, "core's_part_of_a_in_HSE06_MHz": -0.58, "axial_b_MHz": {"HSE06": 0.96, "DD-PBE0": 0.96, "r²SCAN": 0.97, "PBEsol": 0.9}, "principal_values_in_HSE06_MHz": [8.89, 6.08, 5.95], "axis_of_b_in_HSE06": "-0.53 0.67 0.53", "quadrupole_coupling_eQVzz/h_MHz": {"HSE06": 0.48, "DD-PBE0": 0.48, "r²SCAN": 0.49, "PBEsol": 0.47}, "η_in_HSE06": 0.33}, {"nucleus": "¹¹B", "count": 3, "place_Å": "2.59 2.59 -0.77", "from_the_nearest_atom_with_the_most_spin_Å": 3.51, "neighbours": "4 N at 1.55 to 1.56 Å", "spin_on_each_atom": {"HSE06": 0.007, "DD-PBE0": 0.007, "r²SCAN": 0.007, "PBEsol": 0.008}, "spin_in_its_sphere_in_HSE06": {"s": 0.001, "p": 0.005}, "isotropic_a_MHz": {"HSE06": 6.68, "DD-PBE0": 6.72, "r²SCAN": 7.66, "PBEsol": 6.87}, "core's_part_of_a_in_HSE06_MHz": -0.74, "axial_b_MHz": {"HSE06": 0.99, "DD-PBE0": 1.0, "r²SCAN": 1.06, "PBEsol": 1.08}, "principal_values_in_HSE06_MHz": [8.67, 5.77, 5.6], "axis_of_b_in_HSE06": "0.60 0.60 -0.53", "quadrupole_coupling_eQVzz/h_MHz": {"HSE06": -0.08, "DD-PBE0": -0.08, "r²SCAN": -0.08, "PBEsol": -0.08}}, {"nucleus": "¹¹B", "count": 3, "place_Å": "0.75 -2.85 -0.75", "from_the_nearest_atom_with_the_most_spin_Å": 3.12, "neighbours": "4 N at 1.56 Å", "spin_on_each_atom": {"HSE06": 0.005, "DD-PBE0": 0.005, "r²SCAN": 0.005, "PBEsol": 0.006}, "spin_in_its_sphere_in_HSE06": {"s": 0.001, "p": 0.002}, "isotropic_a_MHz": {"HSE06": 5.66, "DD-PBE0": 5.65, "r²SCAN": 6.42, "PBEsol": 5.37}, "core's_part_of_a_in_HSE06_MHz": -0.3, "axial_b_MHz": {"HSE06": 0.69, "DD-PBE0": 0.69, "r²SCAN": 0.71, "PBEsol": 0.66}, "principal_values_in_HSE06_MHz": [7.04, 5.22, 4.72], "axis_of_b_in_HSE06": "-0.15 0.98 0.15", "quadrupole_coupling_eQVzz/h_MHz": {"HSE06": 0.2, "DD-PBE0": 0.2, "r²SCAN": 0.2, "PBEsol": 0.19}, "η_in_HSE06": 0.62}, {"nucleus": "¹⁴N", "count": 3, "place_Å": "1.69 -0.13 -1.69", "from_the_nearest_atom_with_the_most_spin_Å": 2.21, "neighbours": "4 B at 1.54 to 1.56 Å", "spin_on_each_atom": {"HSE06": 0.012, "DD-PBE0": 0.012, "r²SCAN": 0.012, "PBEsol": 0.014}, "spin_in_its_sphere_in_HSE06": {"s": 0.001, "p": 0.007}, "isotropic_a_MHz": {"HSE06": 4.17, "DD-PBE0": 4.14, "r²SCAN": 4.82, "PBEsol": 4.11}, "core's_part_of_a_in_HSE06_MHz": -0.53, "axial_b_MHz": {"HSE06": 0.96, "DD-PBE0": 0.97, "r²SCAN": 1.03, "PBEsol": 1.07}, "principal_values_in_HSE06_MHz": [6.1, 3.25, 3.17], "axis_of_b_in_HSE06": "0.67 0.32 -0.67", "quadrupole_coupling_eQVzz/h_MHz": {"HSE06": 0.23, "DD-PBE0": 0.23, "r²SCAN": 0.23, "PBEsol": 0.21}, "η_in_HSE06": 0.94}, {"nucleus": "¹⁴N", "count": 3, "place_Å": "-1.96 -1.96 0.15", "from_the_nearest_atom_with_the_most_spin_Å": 2.98, "neighbours": "4 B at 1.49 to 1.58 Å", "spin_on_each_atom": {"HSE06": 0.022, "DD-PBE0": 0.022, "r²SCAN": 0.02, "PBEsol": 0.021}, "spin_in_its_sphere_in_HSE06": {"s": 0.001, "p": 0.008}, "isotropic_a_MHz": {"HSE06": 2.38, "DD-PBE0": 2.32, "r²SCAN": 3.33, "PBEsol": 1.23}, "core's_part_of_a_in_HSE06_MHz": -0.71, "axial_b_MHz": {"HSE06": 1.23, "DD-PBE0": 1.23, "r²SCAN": 1.24, "PBEsol": 1.18}, "principal_values_in_HSE06_MHz": [4.84, 1.22, 1.08], "axis_of_b_in_HSE06": "0.70 0.70 -0.17", "quadrupole_coupling_eQVzz/h_MHz": {"HSE06": -0.33, "DD-PBE0": -0.33, "r²SCAN": -0.34, "PBEsol": -0.33}, "η_in_HSE06": 0.8}], "agreement_between_methods": {"about": "Each is against HSE06. The overlap is 1 − Σ|s − s′|/Σ(|s| + |s′|) over all atoms, and is 1 where their spins are the same. The counts and the mean are over the shells above that have a principal value of 5 MHz or more in HSE06, and the mean is of the changes' sizes, in the principal value whose axis lies nearest to that of HSE06's largest. DD-PBE0 has nearly HSE06's share of exact exchange in this host, so their agreement is little test.", "DD-PBE0": {"overlap_of_the_atoms'_spins": 1.0, "shells_with_the_same_sign_of_a": "7 of 7", "same_strongest_shell": true, "mean_change_in_the_largest_principal_value_percent": 0}, "r²SCAN": {"overlap_of_the_atoms'_spins": 0.98, "shells_with_the_same_sign_of_a": "7 of 7", "same_strongest_shell": false, "mean_change_in_the_largest_principal_value_percent": 13}, "PBEsol": {"overlap_of_the_atoms'_spins": 0.96, "shells_with_the_same_sign_of_a": "7 of 7", "same_strongest_shell": true, "mean_change_in_the_largest_principal_value_percent": 7}}, "host_crystal": {"space_group": "F-43m", "primitive_cell_Å": ["1.8049 -1.8049 0.0000", "-1.8049 0.0000 -1.8049", "1.8049 1.8049 0.0000"], "supercell_matrix": [[-3, 0, 3], [-3, 0, -3], [-3, -6, -3]], "nearest_image_Å": 10.8}, "run_times": ["a rough start in PBEsol or PBEsol+U, an HSE06 relaxation, and the couplings in HSE06 and then in the three other methods, in VASP (216 atoms): 1,485 s on 16 vCPUs (Intel Xeon)."]}